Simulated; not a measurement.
{"formula": "Y2NICl2", "space_group": "C2/m", "property": "effective masses", "method": {"name": "r²SCAN+rVV10 without spin–orbit coupling or phonons, as the bare bands' conductivity masses, averaged over each edge's carriers at 300 K", "program": "The DFT code and BoltzTraP2 26.3.1", "known_error": "We have no test on bands as narrow as its holes', whose masses depend strongly on the functional, and whose real carriers often hop as small polarons, while in our tests the electrons' masses of 12 semiconductors were 8% off HSE06's."}, "notes": ["The layers lie in the ab plane.", "A carrier's mass is the harmonic mean over directions.", "The distance to the next band is the least at one k-point, among the states within 0.1 eV of the edge.", "Spin–orbit coupling on its heavy atoms can change the masses markedly.", "Values are capped at 50 mₑ. A heavier mass is only rough, and the interpolation's noise can make it far too light.", "Coordinates of k are in the reciprocal axes of the conventional cell.", "The remaining notes are on the crystal's structure and ground state.", "The gap of a halide in r²SCAN+rVV10 is typically 25 to 35% too narrow, by our tests."], "caution": "Some of these results are doubtful; see the notes after them.", "structure": {"cell": {"a": 19.086, "b": 3.854, "c": 12.171, "beta": 133.01}, "sites": [["Y", "4i", 0.0798, 0, 0.1875], ["Y", "4i", 0.3576, 0, 0.0039], ["N", "4i", 0.0805, 0, 0.0061], ["I", "4i", 0.2472, 0, 0.6525], ["Cl", "4i", 0.1648, 0, 0.8469], ["Cl", "4i", 0.4632, 0, 0.7079]], "relaxed_in": "r²SCAN+rVV10", "starting_structure": "a calculated one, made by putting other elements into a structure from the Materials Project or the Crystallography Open Database and relaxing it with the learned potential PET-OMat"}, "values": {"electron_mass_mₑ": 2.4, "electron_masses_by_direction_mₑ": {"along b": 0.84, "at 15° from the normal to the ab plane": 33, "at 15° from a": 39}, "electron_mass_within_layers_mₑ": 1.6, "electron_density_of_states_mass_mₑ": 4.7, "effective_density_of_conduction_states_at_300_K_per_cm3": 2.6e+20, "conduction_bottom_at": "Γ", "distance_to_the_next_conduction_band_eV": 1.15, "hole_mass_mₑ": 3.2, "hole_masses_by_direction_mₑ": {"along b": 1.1, "at 9° from c": "over 50", "at 9° from the normal to the bc plane": "over 50"}, "hole_mass_within_layers_mₑ": 2.2, "hole_density_of_states_mass_mₑ": 7.1, "effective_density_of_valence_states_at_300_K_per_cm3": 4.7e+20, "valence_top_at": "zone-boundary point k = (0.5, 0.5, 0)", "distance_to_the_next_valence_band_eV": 0.22}, "ground_state": {"method": "r²SCAN+rVV10", "program": "dft", "energy_above_hull_meV_per_atom": 41, "magnetic_order": "none"}, "notes_on_the_results": {"notes": ["Holes, whose edge lies at the zone-boundary point k = (0.5, 0.5, 0): 1.09 mₑ along b, 61 at 9° from c and 130 at 9° from the normal to the bc plane, with a harmonic mean of 3.19. Within the layers the mass runs from 1.09 mₑ along b to 97 along a, with a harmonic mean of 2.16, or 2.14 with the heavier counted as 50. Their density-of-states mass, with all bands and valleys, is 7.08 mₑ. At the edge's own wavevector, the next band lies 0.58 eV lower. Among the states within 0.1 eV of the edge, that vertical distance falls to about 0.22 eV.", "HSE06 puts the valence top at zone-boundary point k = (0, 0, 0.5), so the holes' masses may differ from these.", "The remaining notes are on the crystal's structure and ground state.", "The crystal's relaxation moved far from the starting structure."]}, "run_times": {"this_property": ["r²SCAN+rVV10 single point with band energies, 5 runs (12 atoms, 36 k-points): from 9 s (bands at 294 k-points) to 17 s (bands at 320 k-points) on 16 vCPUs (Intel Xeon), summing to 67 s.", "r²SCAN+rVV10 single point with band energies (12 atoms, 36 k-points, bands at 1 k-point): 7 s on 4 vCPUs (Intel Xeon).", "BoltzTraP2, band interpolation and Boltzmann transport (12 atoms, 5 bands, 572 irreducible k-points): 4 s on 4 vCPUs (AMD EPYC).", "Together these used 19 vCPU-minutes."]}}